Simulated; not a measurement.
{"formula": "Ca3Pd2As4", "space_group": "C2/m", "property": "plasma frequency and Fermi velocity", "method": {"name": "r²SCAN", "program": "The DFT code and BoltzTraP2 26.3.1", "known_error": "In our tests on 28 metals, its plasma frequencies missed the measured ones by 13% in the median and were mostly too high, most of all in the magnets Fe and FeSn, at 1.7 and 2.6 times the measured."}, "notes": ["BoltzTraP2 interpolated the bands from 853 irreducible k-points. The sums over the Fermi surface are at 300 K, without spin–orbit coupling. The plasma frequency is Drude's, unscreened. All electrons are taken to have one mean free path λ, which isn't calculated. Correlations that make electrons heavier are left out."], "caution": "The crystal's structure or ground state is in some doubt; see the notes after the results.", "structure": {"cell": {"a": 10.799, "b": 4.395, "c": 8.171, "beta": 105.41}, "sites": [["Ca", "2a", 0, 0, 0], ["Ca", "4i", 0.3774, 0, 0.3046], ["Pd", "4i", 0.3074, 0, 0.6331], ["As", "4i", 0.078, 0, 0.4026], ["As", "4i", 0.2879, 0, 0.9372]], "relaxed_in": "r²SCAN", "starting_structure": "a calculated one from the Alexandria database"}, "values": {"plasma_frequency_eV": 2.49, "rms_fermi_velocity_1e5_m_per_s": 4.46, "resistivity_times_mean_free_path_1e-16_ohm_m2": 37.4, "lowest_plasma_frequency_eV": 1.31, "highest_plasma_frequency_eV": 3.03, "resistivity_times_mean_free_path_along_best_axis_1e-16_ohm_m2": 27.6, "resistivity_times_mean_free_path_along_worst_axis_1e-16_ohm_m2": 108}, "ground_state": {"method": "r²SCAN", "program": "dft", "energy_above_hull_meV_per_atom": 75, "magnetic_order": "none"}, "notes_on_the_results": {"notes": ["The plasma frequency is 3.03 eV along b, 2.78 at 6° from a and 1.31 at 6° from the normal to the ab plane, with a root mean square of 2.49. On their own k-mesh, these sums have 0.25 states per eV and atom at the Fermi level.", "The resistivity times λ is 27.6 × 10⁻¹⁶ Ω m² at 6° from a, 28.9 along b and 108 at 6° from the normal to the ab plane, with a harmonic mean of 37.4.", "The remaining notes are on the crystal's structure and ground state.", "Started from a learned potential's guess instead, DFT relaxes the crystal into another form, with space group C2/m and 21.61 Å³ per atom, which is 43 meV per atom lower.", "Another structure of this formula, one from Alexandria in space group C2/m too but with its atoms arranged differently, lies 43 meV per atom below the crystal."]}, "run_times": {"this_property": ["r²SCAN single point with band energies, 5 runs (9 atoms, 240 k-points): from 18 s (bands at 128 k-points) to 36 s (bands at 853 k-points) on 16 vCPUs (Intel Xeon), summing to 2.4 min.", "BoltzTraP2, band interpolation and Boltzmann transport, 3 runs (9 atoms, 5 bands): from 2 s (128 irreducible k-points) to 4 s (853 irreducible k-points) on 4 vCPUs (Intel Xeon), summing to 9 s.", "Together these used 39 vCPU-minutes."]}}